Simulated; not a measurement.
{"formula": "YNi2Zn10", "space_group": "Cmcm", "property": "orbital make-up of the electronic states", "method": {"name": "r²SCAN, with Löwdin's projections of the states", "program": "our DFT code", "known_error": "In our tests on 61 crystals, our DFT code and VASP agreed within 0.05 eV on a centre and 1 point on a share nine times in ten, but another choice of orbitals often changes a share by 10 to 60% of itself, and typically moves a centre by 0.1 eV, or by 0.3 for an early metal's d and 0.7 for a metal's p."}, "notes": ["Our DFT code projects the states on free atoms' orbitals, made orthogonal by Löwdin's method, and our own script averages over energy, so counts and shares are approximate.", "A shell's centre is the mean energy of the middle 80% of its filled states, over all its element's atoms, and its marks are the means around their 10% and 90% points. Its count includes its share of the bonds, so a formally empty shell has one too.", "In our tests against measurement (in arXiv:1505.05245 and arXiv:2007.11150), r²SCAN put the d states of Zn and Cd 1.6 to 3.2 eV too high.", "Energies are from the Fermi level, and states are counted down to −12 eV, or −17 for Y 4d and Zn 3d. A shell may have gaps between its marks, so its centre is a mean and needn't be a level. Weight in a distant band can pull a mark far out, and the centre too.", "Densities of states are of both spins, and are converged to about 5%, except beside narrow peaks and in dips. Those at the Fermi level are averaged over about 0.1 eV, so beside a steep edge they take in its tail.", "The d shell of Y is wide enough to take in part of the neighbours' states, so its weight in the filled states and at the Fermi level can be too high."], "caution": "Some of these results are doubtful; see the notes after them.", "structure": {"cell": {"a": 8.651, "b": 10.098, "c": 8.562}, "sites": [["Y", "4c", 0, 0.1265, 0.25], ["Ni", "8d", 0.25, 0.25, 0], ["Zn", "8e", 0.2286, 0, 0], ["Zn", "8f", 0, 0.1538, 0.5998], ["Zn", "8f", 0, 0.376, 0.0427], ["Zn", "8g", 0.1515, 0.6284, 0.25], ["Zn", "8g", 0.2308, 0.3701, 0.25]], "relaxed_in": "r²SCAN", "starting_structure": "a calculated one from the Alexandria database"}, "values": {"filled_shells": {"Y 4d": {"electrons_per_atom": 2.9, "centre_eV": -2.31, "lower_mark_eV": -6.8, "upper_mark_eV": -0.3}, "Ni 3d": {"electrons_per_atom": 9.1, "centre_eV": -1.8, "lower_mark_eV": -3.1, "upper_mark_eV": -0.8}, "Zn 3d": {"electrons_per_atom": 10.0, "centre_eV": -7.6, "lower_mark_eV": -8.2, "upper_mark_eV": -7.0}}, "states_at_the_fermi_level_per_eV_per_atom": 0.39, "mean_states_per_eV_per_atom_in_ranges_from_the_fermi_level": {"−1.5 to 0 eV": 0.56, "−0.3 to 0 eV": 0.4, "0 to 0.3 eV": 0.39, "0 to 1.5 eV": 0.27}, "shares_at_the_fermi_level_percent": {"Ni 3d": 22, "Y 4d": 22, "Zn 3d": 2, "the rest": 54}, "states_at_the_fermi_level_per_eV_per_atom_of_its_element": {"Y 4d": 1.09, "Ni 3d": 0.56, "Zn 3d": 0.01}}, "ground_state": {"method": "r²SCAN", "program": "our DFT code", "energy_above_hull_meV_per_atom": 21, "magnetic_order": "none"}, "notes_on_the_results": {"notes": ["Within 1.5 eV of the Fermi level the density of states, per eV and atom and averaged over about 0.1 eV, is highest (1.01) at the lower end of that range. Within 1.5 eV of the Fermi level it is lowest (0.20) at +1.00 eV.", "The rest of the states lies in shells that aren't named, such as most elements' outer s, or in no orbital, as between the atoms. At the Fermi level it is so large that the named shells are a poor description. Most metals' empty p shells aren't projected on, so their neighbours' counts and shares take in part of that weight."]}, "run_times": {"this_property": ["Our DFT code, r²SCAN single point with density of states (26 atoms, 144 k-points, 800-point k-mesh for the density of states): 2.8 min on 16 vCPUs (Intel Xeon)."]}}